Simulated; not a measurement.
{"formula": "Ti3TaO8", "space_group": "P1", "property": "effective masses", "method": {"name": "r²SCAN+U without spin–orbit coupling or phonons, as the bare bands' conductivity masses, averaged over each edge's carriers at 300 K", "program": "The DFT code and BoltzTraP2 26.3.1"}, "notes": ["A carrier's mass is the harmonic mean over directions.", "The distance to the next band is the least at one k-point, among the states within 0.1 eV of the edge.", "The moments are held in their order, which a real crystal may have lost at 300 K. Another order, even of nearly the same energy, can halve or double a heavy mass.", "Values are capped at 50 mₑ. A heavier mass is only rough, and the interpolation's noise can make it far too light.", "These masses can depend strongly on the U, and with the same U two codes differed by a quarter in one of our tests. Real carriers in such a crystal may hop as small polarons, which are left out.", "The remaining notes are on the crystal's structure and ground state.", "The crystal's structure is within 0.1 Å of space group P2.", "r²SCAN+U can choose the wrong magnetic order, or give one to a crystal that really has none.", "A U can give moments to a compound with one d electron that really has none, as it does the metal SrVO₃, and VO₂, whose ions really pair.", "With a U, an order of the d orbitals can distort a crystal far more than it really does."], "caution": "Some of these results are doubtful; see the notes after them.", "values": {"electron_mass_mₑ": 7.1, "electron_masses_by_direction_mₑ": {"at 4° from the normal to the bc plane": 3.0, "at 4° from the normal to the ac plane": 20, "at 5° from c": 24}, "electron_density_of_states_mass_mₑ": 13, "effective_density_of_conduction_states_at_300_K_per_cm3": 1.1e+21, "distance_to_the_next_conduction_band_of_its_spin_eV": 0.01, "hole_mass_mₑ": "over 50", "hole_masses_by_direction_mₑ": {"at 27° from b": "over 50", "at 18° from a": "over 50", "at 29° from the normal to the ab plane": "over 50"}, "hole_density_of_states_mass_mₑ": 25, "effective_density_of_valence_states_at_300_K_per_cm3": 3.1e+21, "distance_to_the_next_valence_band_of_its_spin_eV": 2.56}, "structure": {"cell": {"a": 4.62, "b": 5.01, "c": 5.576, "alpha": 90.47, "beta": 90.28, "gamma": 90.18}, "sites": [["Ti", "1a", 0, 0, 0], ["Ti", "1a", 0.0027, 0.4872, 0.6712], ["Ti", "1a", 0.4985, 0.498, 0.155], ["Ta", "1a", 0.5053, 0.9932, 0.5007], ["O", "1a", 0.2336, 0.6601, 0.9481], ["O", "1a", 0.2402, 0.1475, 0.7196], ["O", "1a", 0.2751, 0.1636, 0.2097], ["O", "1a", 0.2889, 0.6658, 0.4364], ["O", "1a", 0.7277, 0.3238, 0.4442], ["O", "1a", 0.7365, 0.8236, 0.206], ["O", "1a", 0.7732, 0.3174, 0.9574], ["O", "1a", 0.7787, 0.8385, 0.7122]], "relaxed_in": "r²SCAN+U (U = 1.4 eV on Ti)", "starting_structure": "a guess, made by putting other elements into another crystal's structure, and relaxing or resizing it with learned potentials"}, "ground_state": {"method": "r²SCAN+U", "program": "dft", "energy_above_hull_meV_per_atom": 11, "magnetic_order": "antiferromagnetic", "kind_of_order_is_decided_in_this_method": false}, "notes_on_the_results": {"notes": ["Holes: 50 mₑ at 27° from b, 120 at 18° from a and 250 at 29° from the normal to the ab plane, with a harmonic mean of 93. Their density-of-states mass, with all bands and valleys, is 24.9 mₑ. At the edge's own wavevector, the next band of its spin lies 2.75 eV lower. Among the states within 0.1 eV of the edge, that vertical distance falls to about 2.56 eV.", "The gap of these bands, 0.77 eV, is well under HSE06's, 1.49, but HSE06 can overstate the gaps of such compounds, so either may be the nearer.", "The magnetic cell is twice as large as the crystal's primitive cell. That folds the bands, so the next band can be the same one, brought from another wavevector.", "The remaining notes are on the crystal's structure and ground state.", "The crystal's relaxation began in space group P2 with 12 atoms in the primitive cell, and didn't keep that symmetry.", "The magnetic order is undecided, since the lowest states are too close to rank with confidence.", "The gap depends on the order: in r²SCAN+U and on the same k-points, another state, with a net moment of 1.0 μB per formula unit, has a gap that is 0.16 eV narrower."], "on_the_method": {"known_error": "We have no test on magnets or on bands as narrow as its electrons' and holes', whose masses depend strongly on the functional and the U, and whose real carriers often hop as small polarons."}}, "run_times": {"this_property": ["r²SCAN+U single point with band energies, 6 runs (24 atoms, 160 k-points, spin-polarised): from 2.2 min (bands at 2 k-points) to 4.2 min (bands at 320 k-points) on 16 vCPUs (AMD EPYC), summing to 20 min.", "BoltzTraP2, band interpolation and Boltzmann transport (24 atoms, 16 bands, 581 irreducible k-points): 13 s on 4 vCPUs (AMD EPYC).", "Together these used 5.2 vCPU-hours."]}}